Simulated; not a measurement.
{"formula": "Rb2CuCr4O14·2H2O", "space_group": "P-1", "property": "band gap and magnetic moments under pressure", "method": {"name": "r²SCAN, from cells of slightly less and more volume with the shape and atoms relaxed, at 0 K", "program": "dft", "known_error": "In our tests of r²SCAN on nine mostly stiff crystals without moments, the gap's dE/d ln V was on average 1.0 eV from the measured one and its dE/dP 7 meV per GPa, though a soft crystal's error per GPa can be many times that, and those tests say nothing of a magnet's slopes."}, "notes": ["The remaining notes are on the crystal's structure and ground state.", "r²SCAN can choose the wrong magnetic order, or give one to a crystal that really has none."], "caution": "The crystal's structure or ground state is in some doubt; see the notes after the results.", "values": {"gap_slope_with_pressure_meV_per_GPa": -96.9, "gap_slope_with_log_volume_eV": 1.55, "least_direct_gap_slope_with_log_volume_eV": 1.6, "log_moment_slope_with_log_volume": null, "hydrostatic_bulk_modulus_GPa": 16.0}, "structure": {"cell": {"a": 7.756, "b": 7.738, "c": 7.464, "alpha": 92.36, "beta": 89.78, "gamma": 121.93}, "sites": [["Rb", "2i", 0.21, 0.7208, 0.6772], ["Cu", "1a", 0, 0, 0], ["Cr", "2i", 0.3138, 0.5672, 0.1604], ["Cr", "2i", 0.2714, 0.226, 0.6278], ["O", "2i", 0.1494, 0.3426, 0.0793], ["O", "2i", 0.1311, 0.2987, 0.5496], ["O", "2i", 0.2074, 0.6409, 0.3011], ["O", "2i", 0.2215, 1.0014, 0.1202], ["O", "2i", 0.1548, 0.0589, 0.7831], ["O", "2i", 0.4143, 0.7278, 1.0035], ["O", "2i", 0.3362, 0.121, 0.4731], ["O", "2i", 0.5118, 0.5612, 0.2744], ["H", "2i", 0.2361, 0.0306, 0.2503], ["H", "2i", 0.3536, 0.1017, 0.0699]], "relaxed_in": "r²SCAN", "starting_structure": "a measured one from the Crystallography Open Database"}, "ground_state": {"method": "r²SCAN", "program": "dft", "energy_above_hull_meV_per_atom": 2, "band_gap_eV": 1.52, "magnetic_order": "ferromagnetic", "kind_of_order_is_decided_in_this_method": false}, "notes_on_the_results": {"notes": ["With 2% less and more volume (steps of 0.02 in ln V), and the shape and atoms relaxed, in the same magnetic order, the pressure changes by +0.35 and −0.29 GPa, which is a bulk modulus of 16.0 GPa. Each 1% of volume changes a by 0.57%, b by 0.58% and c by 0.18%, and the angles too.", "The r²SCAN gap changes by −30 meV when squeezed and by +32 meV when stretched, so dE/d ln V is 1.55 eV and dE/dP is −96.9 meV per GPa.", "The least direct gap changes by −30 meV when squeezed and by +33 meV when stretched, so its dE/d ln V is 1.60 eV and its dE/dP is −99.9 meV per GPa.", "The moments are too weak for a slope, at 0.043 μB per atom. From the squeezed cell to the stretched one, the integral of the spin density's size is 0.043, 0.043 and 0.043 μB per atom.", "The remaining notes are on the crystal's structure and ground state.", "The crystal's relaxation moved far from the starting structure.", "Its cell's a ends 7% longer than in the measured structure from which it began, which is beyond the usual error.", "The magnetic order is undecided, since the lowest states are too close to rank with confidence. The spins lie 7.5 Å or more apart and hardly couple, so they would be paramagnetic at all but the lowest temperatures.", "Without a U, the gap in r²SCAN of a compound with moments on an open d shell can be several times too narrow."]}, "run_times": {"this_property": ["r²SCAN relaxation in a fixed cell, 11 runs (27 atoms, 120 k-points, spin-polarised): from 2.0 min (4 steps) to 5.0 min (7 steps) on 16 vCPUs (Intel Xeon), summing to 35 min.", "r²SCAN single point with band energies, 3 runs (27 atoms, 120 k-points, spin-polarised): from 46 s to 87 s (both of those: bands at 78 k-points) on 16 vCPUs (Intel Xeon), summing to 3.2 min.", "Together these used 10 vCPU-hours."]}}